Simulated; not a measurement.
{"formula": "Cs2TlMo3F12", "space_group": "C2/m", "property": "orbital make-up of the electronic states", "method": {"name": "r²SCAN+U (U = 2.7 eV on Mo), with Löwdin's projections of the states", "program": "our DFT code", "known_error": "In our tests on eleven compounds of Cr to Ni, VASP's U, which acts on other orbitals than our DFT code's, gave the d states 1 to 9 points more of the valence edge, in one made the lowest empty state another band's, and moved the d states' centre up by up to 0.4 eV and the anion's p down by up to 0.6 in the five where those were compared, while another choice of orbitals often changes a share by 10 to 60% of itself."}, "notes": ["Our DFT code projects the states on free atoms' orbitals, made orthogonal by Löwdin's method, and our own script averages over energy, so counts and shares are approximate.", "A shell's centre is the mean energy of the middle 80% of its filled states, over all its element's atoms, and its marks are the means around their 10% and 90% points. Its count includes its share of the bonds, so a formally empty shell has one too.", "What a shell has below the lowest energy that is counted, as in the 2s bands of N, O and F, is left out, so its count can be short.", "Energies are from the valence-band top, and states are counted down to −12 eV, or −17 for Cs 5p and Tl 6s. A shell may have gaps between its marks, so its centre is a mean and needn't be a level. Weight in a distant band can pull a mark far out, and the centre too.", "The U lowers the filled states of the shell that it acts on and raises the empty ones, so these figures depend on its size.", "The shares of the highest filled and the lowest empty state are means over any states that are degenerate with them. Those within 0.3 eV can differ, since a flatter band nearby can outweigh that state.", "The rest of the states lies in shells that aren't named, such as most elements' outer s, or in no orbital, as between the atoms. Most metals' empty p shells aren't projected on, so their neighbours' counts and shares take in part of that weight.", "The empty d shell of Cs isn't projected on, so the other atoms' shares take in part of that weight.", "These states are calculated without spin–orbit coupling, which would split Cs 5p and Tl 6p.", "The remaining notes are on the crystal's structure and ground state.", "The gap in r²SCAN+U may be too narrow, but a U on Mo or W can also open a gap in a crystal that is really a metal.", "r²SCAN+U can choose the wrong magnetic order, or give one to a crystal that really has none."], "structure": {"cell": {"a": 13.623, "b": 7.776, "c": 8.196, "beta": 126.83}, "sites": [["Cs", "4i", 0.3996, 0, 0.6659], ["Tl", "2a", 0, 0, 0], ["Mo", "2c", 0, 0, 0.5], ["Mo", "4e", 0.25, 0.25, 0], ["F", "4i", 0.1152, 0, 0.419], ["F", "4i", 0.2583, 0, 0.1003], ["F", "8j", 0.0997, 0.2007, 0.7019], ["F", "8j", 0.1283, 0.3029, 0.0583]], "relaxed_in": "r²SCAN+U (U = 2.7 eV on Mo)", "starting_structure": "a calculated one from the Alexandria database"}, "values": {"filled_shells": {"Cs 5p": {"electrons_per_atom": 6.0, "centre_eV": -7.21, "lower_mark_eV": -7.4, "upper_mark_eV": -6.3}, "Tl 6s": {"electrons_per_atom": 1.9, "centre_eV": -2.93, "lower_mark_eV": -5.7, "upper_mark_eV": -1.5}, "Tl 6p": {"electrons_per_atom": 0.4, "centre_eV": -4.31, "lower_mark_eV": -6.5, "upper_mark_eV": -2.1}, "Mo 4d": {"electrons_per_atom": 3.8, "centre_eV": -2.78, "lower_mark_eV": -6.6, "upper_mark_eV": -0.3}, "F 2p": {"electrons_per_atom": 5.6, "centre_eV": -4.55, "lower_mark_eV": -6.5, "upper_mark_eV": -2.9}}, "shares_within_0.3_eV_of_the_valence_band_top_percent": {"Mo 4d": 62, "F 2p": 34, "Tl 6s": 1, "the rest": 3}, "shares_within_0.3_eV_of_the_conduction_band_bottom_percent": {"Mo 4d": 77, "Tl 6p": 5, "F 2p": 5, "the rest": 13}, "shares_of_the_highest_filled_state_percent": {"Mo 4d": 58, "F 2p": 37, "Tl 6s": 2, "the rest": 4}, "shares_of_the_lowest_empty_state_percent": {"Mo 4d": 68, "Tl 6p": 10, "F 2p": 5, "the rest": 16}, "other_spins_edge_below_the_valence_band_top_eV": 0.26, "other_spins_edge_above_the_conduction_band_bottom_eV": 0.19, "top_and_bottom_have_opposite_spins": false}, "ground_state": {"method": "r²SCAN+U", "program": "our DFT code", "energy_above_hull_meV_per_atom": 6, "magnetic_order": "ferrimagnetic"}, "notes_on_the_results": {"notes": ["The highest energy at which Cs 5p holds most of the states is −7.03 eV, with no empty range between that and the next filled states.", "The remaining notes are on the crystal's structure and ground state.", "The crystal's relaxation began in space group R-3m with 18 atoms in the primitive cell, and didn't keep that symmetry."]}, "run_times": {"this_property": ["Our DFT code, r²SCAN+U single point with density of states (18 atoms, 4×4×4 k-mesh, 9×9×9 k-mesh for the density of states, spin-polarised): 65 s on 16 vCPUs (AMD EPYC)."]}}